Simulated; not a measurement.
{"formula": "Cs3KTe2", "space_group": "P-4m2", "property": "Bader charges", "method": {"name": "r²SCAN+rVV10, with Bader's analysis of the density", "program": "our DFT code", "known_error": "In our tests on over 100 crystals, our DFT code's and VASP's mean charges of an element differed by 0.01 e in the median, and by about 0.3 e at most, in perchlorates, where our DFT code's match a calculation with all the electrons."}, "notes": ["A Bader charge is not an oxidation state: in a salt it's usually smaller, and in an alloy it also counts how the atoms share the space.", "Our own script averages the atoms' charges, and gives any maximum of the density on a bond between two like atoms of a non-metal or metalloid to those atoms.", "The values leave out spin–orbit coupling.", "The remaining notes are on the crystal's structure and ground state.", "The gap in r²SCAN+rVV10 is typically 20 to 30% too narrow, by our tests.", "With spin–orbit coupling a gap in r²SCAN+rVV10 is usually too narrow, so it needn't be nearer the real one than the gap without."], "values": {"mean_charges_e": {"Cs": 0.73, "K": 0.8, "Te": -1.49}, "mean_basin_volumes_Å3": {"Cs": 43.3, "K": 27.2, "Te": 68.3}}, "structure": {"cell": {"a": 6.16, "c": 8.698}, "sites": [["Cs", "1a", 0, 0, 0], ["Cs", "1b", 0.5, 0.5, 0], ["Cs", "1c", 0.5, 0.5, 0.5], ["K", "1d", 0, 0, 0.5], ["Te", "2g", 0, 0.5, 0.2611]], "relaxed_in": "r²SCAN+rVV10", "starting_structure": "a calculated one from the Open Quantum Materials Database"}, "ground_state": {"method": "r²SCAN+rVV10", "program": "our DFT code", "energy_above_hull_meV_per_atom": 56, "magnetic_order": "none"}, "notes_on_the_results": {"notes": ["The basins leave out 11% of the cell, where the density is under 0.001 electrons per bohr³."]}, "run_times": {"this_property": ["Our DFT code, r²SCAN+rVV10 single point with Bader charges (6 atoms, 108 k-points): 24 s on 4 vCPUs (Intel Xeon)."]}}